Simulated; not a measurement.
{"formula": "La3Ga2AlO9", "space_group": "P-3m1", "property": "orbital make-up of the electronic states", "method": {"name": "r²SCAN, with Löwdin's projections of the states", "program": "our DFT code", "known_error": "In our tests on 61 crystals, our DFT code and VASP agreed within 0.05 eV on a centre and 1 point on a share nine times in ten, but another choice of orbitals often changes a share by 10 to 60% of itself, and typically moves a centre by 0.1 eV, or by 0.3 for an early metal's d and 0.7 for a metal's p."}, "notes": ["Our DFT code projects the states on free atoms' orbitals, made orthogonal by Löwdin's method, and our own script averages over energy, so counts and shares are approximate.", "A shell's centre is the mean energy of the middle 80% of its filled states, over all its element's atoms, and its marks are the means around their 10% and 90% points. Its count includes its share of the bonds, so a formally empty shell has one too.", "What a shell has below the lowest energy that is counted, as in the 2s bands of N, O and F, is left out, so its count can be short.", "Energies are from the valence-band top, and states are counted down to −12 eV, or −17 for Ga 4s. A shell may have gaps between its marks, so its centre is a mean and needn't be a level. Weight in a distant band can pull a mark far out, and the centre too.", "The shares of the highest filled and the lowest empty state are means over any states that are degenerate with them. Those within 0.3 eV can differ, since a flatter band nearby can outweigh that state.", "The rest of the states lies in shells that aren't named, such as most elements' outer s, or in no orbital, as between the atoms. Most metals' empty p shells aren't projected on, so their neighbours' counts and shares take in part of that weight.", "The d shell of La is wide enough to take in part of the neighbours' states, so its weight in the filled states can be too high.", "The f shell of La is empty in the free atom, so its count is mixed in from other states, and its weight in the filled states depends much on the projection.", "r²SCAN puts the empty f levels of La too low, so their share of the lowest empty states can be too high.", "The remaining notes are on the crystal's structure and ground state.", "The gap in r²SCAN is typically 20 to 30% too narrow, by our tests."], "values": {"filled_shells": {"La 5d": {"electrons_per_atom": 1.1, "centre_eV": -2.4, "lower_mark_eV": -4.5, "upper_mark_eV": -0.9}, "La 4f": {"electrons_per_atom": 0.2, "centre_eV": -1.48, "lower_mark_eV": -3.8, "upper_mark_eV": -0.4}, "Ga 4s": {"electrons_per_atom": 0.4, "centre_eV": -6.15, "lower_mark_eV": -7.9, "upper_mark_eV": -3.2}, "Ga 4p": {"electrons_per_atom": 0.7, "centre_eV": -3.84, "lower_mark_eV": -5.5, "upper_mark_eV": -1.7}, "Al 3p": {"electrons_per_atom": 0.6, "centre_eV": -3.71, "lower_mark_eV": -5.8, "upper_mark_eV": -1.6}, "O 2p": {"electrons_per_atom": 4.9, "centre_eV": -1.99, "lower_mark_eV": -4.7, "upper_mark_eV": -0.4}}, "shares_within_0.3_eV_of_the_valence_band_top_percent": {"O 2p": 94, "La 5d": 2, "La 4f": 1, "the rest": 2}, "shares_within_0.3_eV_of_the_conduction_band_bottom_percent": {"La 5d": 82, "La 4f": 10, "O 2p": 1, "the rest": 6}, "shares_of_the_highest_filled_state_percent": {"O 2p": 94, "La 4f": 5, "the rest": 1}, "shares_of_the_lowest_empty_state_percent": {"La 5d": 93, "the rest": 7}}, "structure": {"cell": {"a": 5.44, "c": 6.664}, "sites": [["La", "1a", 0, 0, 0], ["La", "2d", "1/3", "2/3", 0.3326], ["Ga", "2d", "1/3", "2/3", 0.8289], ["Al", "1b", 0, 0, 0.5], ["O", "3e", 0.5, 0, 0], ["O", "6i", 0.1635, 0.8365, 0.6626]], "relaxed_in": "r²SCAN", "starting_structure": "a calculated one from the Alexandria database"}, "ground_state": {"method": "r²SCAN", "program": "our DFT code", "energy_above_hull_meV_per_atom": 27, "magnetic_order": "none"}, "run_times": {"this_property": ["Our DFT code, r²SCAN single point with density of states (15 atoms, 144 k-points, 1,296-point k-mesh for the density of states): 15 s on 16 vCPUs (AMD EPYC)."]}}